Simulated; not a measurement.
{"formula": "Ni4AuGa3", "space_group": "P4/mmm", "property": "Bader charges", "method": {"name": "r²SCAN, with Bader's analysis of the density", "program": "our DFT code", "known_error": "In our tests on over 100 crystals, our DFT code's and VASP's mean charges of an element differed by 0.01 e in the median, and by about 0.3 e at most, in perchlorates, where our DFT code's match a calculation with all the electrons."}, "notes": ["Sites are numbered by element in the order of the structure's list, and are given only where an element's atoms differ by 0.05 e or more.", "A Bader charge is not an oxidation state: in a salt it's usually smaller, and in an alloy it also counts how the atoms share the space.", "Our own script averages the atoms' charges, and gives any maximum of the density on a bond between two like atoms of a non-metal or metalloid to those atoms.", "Electrons between the atoms, as in an electride, count as an atom's unless the density has a maximum there.", "The values leave out spin–orbit coupling."], "values": {"mean_charges_e": {"Ni": -0.15, "Au": -0.65, "Ga": 0.42}, "charges_of_unlike_sites_e": {"Ga1": 0.37, "Ga2": 0.53, "Ga3": 0.37}, "mean_basin_volumes_Å3": {"Ni": 11.6, "Au": 18.1, "Ga": 11.7}}, "structure": {"cell": {"a": 3.942, "c": 6.405}, "sites": [["Ni", "4i", 0, 0.5, 0.2724], ["Au", "1a", 0, 0, 0], ["Ga", "1b", 0, 0, 0.5], ["Ga", "1c", 0.5, 0.5, 0], ["Ga", "1d", 0.5, 0.5, 0.5]], "relaxed_in": "r²SCAN", "starting_structure": "a calculated one from the Alexandria database"}, "ground_state": {"method": "r²SCAN", "program": "our DFT code", "energy_above_hull_meV_per_atom": 56, "magnetic_order": "none"}, "run_times": {"this_property": ["Our DFT code, r²SCAN single point with Bader charges (8 atoms, 968 k-points): 28 s on 4 vCPUs (AMD EPYC)."]}}